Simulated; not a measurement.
{"formula": "Y8Si3SeS4", "space_group": "R-3m", "property": "orbital make-up of the electronic states", "method": {"name": "r²SCAN, with Löwdin's projections of the states", "program": "our DFT code", "known_error": "In our tests on 61 crystals, our DFT code and VASP agreed within 0.05 eV on a centre and 1 point on a share nine times in ten, but another choice of orbitals often changes a share by 10 to 60% of itself, and typically moves a centre by 0.1 eV, or by 0.3 for an early metal's d and 0.7 for a metal's p."}, "notes": ["Our DFT code projects the states on free atoms' orbitals, made orthogonal by Löwdin's method, and our own script averages over energy, so counts and shares are approximate.", "A shell's centre is the mean energy of the middle 80% of its filled states, over all its element's atoms, and its marks are the means around their 10% and 90% points. Its count includes its share of the bonds, so a formally empty shell has one too.", "Energies are from the Fermi level, and states are counted down to −17 eV. A shell may have gaps between its marks, so its centre is a mean and needn't be a level. Weight in a distant band can pull a mark far out, and the centre too.", "Densities of states are of both spins, and are converged to about 5%, except beside narrow peaks and in dips. Those at the Fermi level are averaged over about 0.1 eV, so beside a steep edge they take in its tail.", "The rest of the states lies in shells that aren't named, such as most elements' outer s, or in no orbital, as between the atoms. Most metals' empty p shells aren't projected on, so their neighbours' counts and shares take in part of that weight.", "The d shell of Y is wide enough to take in part of the neighbours' states, so its weight in the filled states and at the Fermi level can be too high.", "These states are calculated without spin–orbit coupling, which would split Se 4p."], "values": {"filled_shells": {"Y 4d": {"electrons_per_atom": 2.0, "centre_eV": null, "lower_mark_eV": null, "upper_mark_eV": -0.7}, "Si 3p": {"electrons_per_atom": 3.2, "centre_eV": -1.83, "lower_mark_eV": -3.1, "upper_mark_eV": -1.0}, "Se 4p": {"electrons_per_atom": 4.6, "centre_eV": -4.7, "lower_mark_eV": -5.7, "upper_mark_eV": -3.9}, "S 3p": {"electrons_per_atom": 4.7, "centre_eV": -4.89, "lower_mark_eV": -5.8, "upper_mark_eV": -3.9}}, "states_at_the_fermi_level_per_eV_per_atom": 0.22, "mean_states_per_eV_per_atom_in_ranges_from_the_fermi_level": {"−1.5 to 0 eV": 0.27, "−0.3 to 0 eV": 0.2, "0 to 0.3 eV": 0.29, "0 to 1.5 eV": 0.4}, "shares_at_the_fermi_level_percent": {"Y 4d": 77, "Si 3p": 10, "S 3p": 5, "Se 4p": 1, "the rest": 6}, "states_at_the_fermi_level_per_eV_per_atom_of_its_element": {"Y 4d": 0.34, "Si 3p": 0.12, "Se 4p": 0.047, "S 3p": 0.048}}, "structure": {"cell": {"a": 8.076, "c": 19.724}, "sites": [["Y", "6c", 0, 0, 0.2488], ["Y", "18h", 0.1626, 0.8374, 0.0842], ["Si", "9d", 0.5, 0, 0.5], ["Se", "3b", 0, 0, 0.5], ["S", "3a", 0, 0, 0], ["S", "9e", 0.5, 0, 0]], "relaxed_in": "r²SCAN", "starting_structure": "a calculated one from the Alexandria database"}, "ground_state": {"method": "r²SCAN", "program": "our DFT code", "energy_above_hull_meV_per_atom": 23, "magnetic_order": "none"}, "notes_on_the_results": {"notes": ["Part of Y 4d lies far down, among the s bands, which pull its lower mark down to −8.9 eV, and can pull its centre too, which comes out at −3.30 eV, so neither is given as a value.", "Within 1.5 eV of the Fermi level the density of states, per eV and atom and averaged over about 0.1 eV, is highest (0.69) at the lower end of that range. Within 1.5 eV of the Fermi level it is lowest (0.11) at −0.65 eV."]}, "run_times": {"this_property": ["Our DFT code, r²SCAN single point with density of states (16 atoms, 6×6×6 k-mesh, 10×10×10 k-mesh for the density of states): 36 s on 16 vCPUs (AMD EPYC)."]}}